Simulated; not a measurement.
{"formula": "CrMn3Pd12", "space_group": "P4/mmm", "property": "relaxed structure and formation energy", "method": {"name": "r²SCAN", "program": "dft", "known_error": "On magnetic metals in our tests, it missed measured formation enthalpies by 0.08 eV per atom and volumes by 2% on average. Its competing phases and elements may have used any of our builds. Put on one zero, their energies agreed within 0.13 meV per atom in nine of ten, but about one magnetic run in fifty ended in another state."}, "notes": ["A learned potential took the relaxation's first steps, and DFT finished it. No distortion of lower symmetry was looked for, except any that an order of spins or orbitals brings, so the crystal may be unstable against one.", "The hull is built from a list of measured and predicted phases of these elements, in the same method. Most of those were relaxed by a learned potential and then loosely by DFT, which in a few left the potential's cell as it was.", "In our tests the cohesive energies of 22 transition metals missed by 0.4 eV per atom on average, and a compound carries its elements' errors in proportion.", "The states at the Fermi level are averaged over about 0.1 eV.", "A label such as Mn1 counts that element's sites, in the structure's order.", "Our list of phases has no other structure of this formula, so none was compared.", "r²SCAN puts the magnetic metals Cr, Fe and Co too low in energy beside many of their compounds, so one that has been made can seem unstable, most of all where that element is among its competing phases. In our tests, the formation energies of CoSb, Co₂P, Zr₂Co, HfCo₂, FeGe, FeSi and Cr₃Si lay about 0.1 to 0.2 eV per atom above measured ones, but those of Pt's alloys with Cr or Fe (CrPt₃, FePt, FePt₃ and Fe₃Pt) lay about as far below.", "r²SCAN can give a metal moments that are too large, or that the real one lacks, and can choose the wrong order."], "caution": "Some of these results are doubtful; see the notes after them.", "values": {"formation_energy_eV_per_atom": -0.306, "energy_above_hull_meV_per_atom": 8, "cohesive_energy_eV_per_atom": 4.2, "band_gap_eV": 0.0, "states_at_fermi_level_per_eV_per_atom": 0.89, "unenhanced_sommerfeld_coefficient_mJ_per_K2_per_mol_of_atoms": 2.11, "density_g_per_cm3": 10.44, "volume_Å3_per_atom": 14.85, "magnetic_order": "antiferromagnetic", "kind_of_order_is_decided_in_this_method": false, "net_moment_μB_per_formula_unit": 0.0, "dimensions_of_bonding": 3, "is_polar": false, "nearest_neighbours_Å": {"Cr–Pd": 2.75, "Mn–Pd": 2.75, "Pd–Pd": 2.75}, "neighbours": {"Cr": "12 Pd (8 at 2.75 and 4 at 2.76 Å) [cuboctahedron]", "Mn1 and Mn2": "12 Pd at 2.75 to 2.77 Å [cuboctahedron]", "Pd1": "8 Pd at 2.75 Å and 4 Cr at 2.76 Å [cuboctahedron]", "Pd2, Pd3 and Pd5": "4 Mn at 2.75 to 2.76 Å and 8 Pd at 2.76 Å [cuboctahedron]", "Pd4": "2 Cr at 2.75 Å, 8 Pd (2 at 2.75 and 6 at 2.76 Å) and 2 Mn at 2.77 Å [cuboctahedron]"}, "shortest_distances_of_other_pairs_Å": {"Mn–Mn": 3.9, "Cr–Cr": 3.9, "Cr–Mn": 3.91}, "lowest_mixture_of_other_formulas": [{"formula": "MnPd3", "space_group": "I4/mmm", "share_of_atoms": 0.75, "formation_energy_eV_per_atom": -0.364, "structure_is_from": "the Materials Project"}, {"formula": "CrPd3", "space_group": "Pm-3m", "share_of_atoms": 0.25, "formation_energy_eV_per_atom": -0.161, "structure_is_from": "the Materials Project"}], "energy_above_that_mixture_meV_per_atom": 8}, "structure": {"cell": {"a": 3.9, "c": 15.621}, "sites": [["Cr", "1a", 0, 0, 0], ["Mn", "1b", 0, 0, 0.5], ["Mn", "2g", 0, 0, 0.2506], ["Pd", "1c", 0.5, 0.5, 0], ["Pd", "1d", 0.5, 0.5, 0.5], ["Pd", "2h", 0.5, 0.5, 0.2493], ["Pd", "4i", 0, 0.5, 0.1243], ["Pd", "4i", 0, 0.5, 0.3746]], "relaxed_in": "r²SCAN", "before_relaxation": {"source": "a calculated one from the Alexandria database", "space_group": "P4/mmm", "cell": {"a": 3.925, "c": 15.639}, "sites": [["Cr", "1a", 0, 0, 0], ["Mn", "1b", 0, 0, 0.5], ["Mn", "2g", 0, 0, 0.2496], ["Pd", "1c", 0.5, 0.5, 0], ["Pd", "1d", 0.5, 0.5, 0.5], ["Pd", "2h", 0.5, 0.5, 0.2493], ["Pd", "4i", 0, 0.5, 0.1234], ["Pd", "4i", 0, 0.5, 0.3747]]}}, "notes_on_the_results": {"notes": ["The formation energy is relative to antiferromagnetic bcc Cr, antiferromagnetic δ-Mn (lower in r²SCAN than its usual form) and fcc Pd (ferromagnetic in r²SCAN, unlike the real metal; the moments lower that metal by about 10 meV per Pd atom).", "The magnetic order is undecided, since the lowest states are too close to rank with confidence."]}, "run_times": {"relaxation_and_ground_state": ["The learned potential PET-OMat, first guess at the structure, which DFT may not use (16 atoms): 9 s on 4 vCPUs (AMD EPYC).", "r²SCAN single point, 7 runs (16 atoms, spin-polarised): from 24 s to 97 s (both of those: 196 k-points, light settings) on 4 vCPUs (Intel Xeon), summing to 6.1 min.", "r²SCAN single point, 12 runs (spin-polarised): from 10 s (16 atoms, 256 k-points, light settings) to 85 s (32 atoms, 432 k-points) on 16 vCPUs, summing to 6.3 min.", "r²SCAN relaxation, 4 runs (spin-polarised, 4 steps): from 14 s (16 atoms, 196 k-points) to 3.0 min (32 atoms, 432 k-points) on 16 vCPUs, summing to 4.3 min.", "r²SCAN single point with band energies (32 atoms, 432 k-points, bands at 69 k-points, spin-polarised): 3.5 min on 16 vCPUs (Intel Xeon).", "Together these used 4.2 vCPU-hours."]}}